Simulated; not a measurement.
{"formula": "Gd3NCl6", "space_group": "P-1", "property": "magnetic ordering temperature, exchange couplings and magnons", "method": {"name": "r²SCAN fit to collinear orders' energies, with a classical Monte Carlo", "program": "The DFT code and UppASD 6.0.2", "known_error": "Our tests had too few crystals with such spins to give its error."}, "notes": ["These values belong to the calculated collinear order, which may well not be the real one, and another order would have others.", "The couplings are from the energies of collinear orders, with the relaxed crystal held. 30 runs were made, in cells of up to 40 atoms. The k-meshes have 12 to 24 points.", "The model leaves out anisotropy, which can hold a collinear order against a small gain.", "The Curie–Weiss temperature is much rougher than an ordering temperature, and can have the wrong sign where couplings compete.", "A coupling's neighbours are the number of such pairs that an atom of its first site has, on average.", "With the same couplings, quantum spins S would have mean-field and Curie–Weiss temperatures (S + 1)/S times as large as these classical ones.", "The model leaves out the spins' dipolar energy, which matters where they order at a few kelvin.", "An element's sites are numbered as they come in the structure.", "The remaining notes are on the crystal's structure and ground state.", "The gap of a halide in r²SCAN is typically 25 to 35% too narrow, by our tests.", "r²SCAN can choose the wrong magnetic order, or give one to a crystal that really has none."], "caution": "The crystal's structure or ground state is in some doubt; see the notes after the results.", "values": {"neel_temperature_K": null, "mean_field_temperature_K": null, "curie_weiss_temperature_K": -12, "model_keeps_the_order": false, "magnon_bandwidth_meV": null, "mean_spins_with_what_they_induce_μB": {"Gd1": 7.0, "Gd2": 7.0, "Gd3": 7.0}, "chief_couplings": [{"pair": "Gd1–Gd1", "distance_Å": 3.45, "neighbours": 1, "spins": "opposed", "J_meV": -1.12}, {"pair": "Gd1–Gd1", "distance_Å": 5.78, "neighbours": 1, "spins": "opposed", "J_meV": -0.06}, {"pair": "Gd1–Gd2", "distance_Å": 3.64, "neighbours": 1, "spins": "opposed", "J_meV": -1.0}, {"pair": "Gd1–Gd2", "distance_Å": 3.92, "neighbours": 1, "spins": "parallel", "J_meV": -0.53}, {"pair": "Gd1–Gd2", "distance_Å": 4.24, "neighbours": 1, "spins": "opposed", "J_meV": -0.04}, {"pair": "Gd1–Gd2", "distance_Å": 5.88, "neighbours": 1, "spins": "parallel", "J_meV": -0.03}, {"pair": "Gd2–Gd3", "distance_Å": 3.68, "neighbours": 1, "spins": "opposed", "J_meV": -1.06}, {"pair": "Gd2–Gd3", "distance_Å": 4.95, "neighbours": 1, "spins": "opposed", "J_meV": 0.14}, {"pair": "Gd2–Gd3", "distance_Å": 5.51, "neighbours": 1, "spins": "opposed", "J_meV": -0.16}, {"pair": "Gd2–Gd3", "distance_Å": 5.57, "neighbours": 1, "spins": "parallel", "J_meV": -0.06}, {"pair": "Gd1–Gd3", "distance_Å": 3.72, "neighbours": 1, "spins": "opposed", "J_meV": -0.8}, {"pair": "Gd1–Gd3", "distance_Å": 3.74, "neighbours": 1, "spins": "parallel", "J_meV": -0.8}, {"pair": "Gd1–Gd3", "distance_Å": 4.81, "neighbours": 1, "spins": "parallel", "J_meV": 0.09}, {"pair": "Gd2–Gd2", "distance_Å": 4.55, "neighbours": 1, "spins": "opposed", "J_meV": 0.06}, {"pair": "Gd2–Gd2", "distance_Å": 5.77, "neighbours": 1, "spins": "opposed", "J_meV": -0.12}, {"pair": "Gd3–Gd3", "distance_Å": 4.89, "neighbours": 1, "spins": "opposed", "J_meV": 0.21}, {"pair": "Gd3–Gd3", "distance_Å": 5.59, "neighbours": 1, "spins": "opposed", "J_meV": -0.16}]}, "structure": {"cell": {"a": 7.13, "b": 8.183, "c": 9.791, "alpha": 75.6, "beta": 70.98, "gamma": 65.33}, "sites": [["Gd", "2i", 0.2597, 0.0829, 0.1254], ["Gd", "2i", 0.2822, 0.0676, 0.7232], ["Gd", "2i", 0.4108, 0.4114, 0.8152], ["N", "2i", 0.408, 0.1308, 0.8789], ["Cl", "1a", 0, 0, 0], ["Cl", "1c", 0, 0.5, 0], ["Cl", "2i", 0.1653, 0.7618, 0.2886], ["Cl", "2i", 0.1764, 0.7795, 0.7042], ["Cl", "2i", 0.2859, 0.3938, 0.5916], ["Cl", "2i", 0.3017, 0.0818, 0.4096], ["Cl", "2i", 0.4685, 0.3217, 0.1044]], "relaxed_in": "r²SCAN", "starting_structure": "a calculated one from the Materials Project"}, "ground_state": {"method": "r²SCAN", "program": "dft", "energy_above_hull_meV_per_atom": 0, "magnetic_order": "antiferromagnetic", "kind_of_order_is_decided_in_this_method": false}, "notes_on_the_results": {"notes": ["They are fitted to E = −Σ J e·e over pairs of unit vectors, so a positive J favours parallel spins. There are 19 couplings, out to 6.5 Å, which take in those of longer bonds. Of the couplings, 2 are too small to tell from none, and taken as none. The fit has no separate term for 4 bonds within that reach. The fit misses the energies by 0.01 meV per spin, where those energies span 2.6 meV per spin. One of the orders lies 0.10 meV per spin below the calculated order.", "All of one atom's couplings add up to: Gd1 +1.75, Gd2 +1.56, Gd3 +1.05 meV. In such a sum each counts as positive where it favours this order. In the model, parallel spins lie 2.3 meV per spin above this order, with the structure held.", "Cooled in UppASD, the model ends in a spiral or canted state, 0.10 meV per spin below this order. That gain is 12.2% of the cooled state's energy. In that state the Gd3–Gd3 pairs at 4.89 Å that are opposed in this order have a mean cosine of +0.52, and the Gd2–Gd3 pairs at 4.95 Å that are opposed in this order have a mean cosine of +0.77.", "In a classical Monte Carlo (UppASD) the cooled state orders at 1.8 K, against 6.5 K in mean field. Since that state isn't the collinear order that was calculated, neither of its temperatures is given as a value.", "The remaining notes are on the crystal's structure and ground state.", "The magnetic order is undecided, since the lowest states are too close to rank with confidence."]}, "run_times": {"this_property": ["r²SCAN single point, 30 runs (spin-polarised): from 13 s (20 atoms, 24 k-points) to 44 s (40 atoms, 12 k-points) on 16 vCPUs (AMD EPYC), summing to 11 min.", "UppASD, classical Heisenberg Monte Carlo temperature scan with the model's ground state (6 spins and 28 couplings per cell, supercells of some thousands of spins): 20 s on 16 vCPUs (AMD EPYC).", "Together these used 3.1 vCPU-hours."]}}